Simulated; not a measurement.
{"formula": "NaVOF4", "space_group": "P2_1/c", "property": "spin–orbit splittings at the band edges", "method": {"name": "r²SCAN with spin–orbit coupling", "program": "dft", "known_error": "In our tests on 11 semiconductors with no atom heavier than tellurium, r²SCAN's split-off energies were typically 5% under the measured ones (in Carrier and Wei, arXiv:cond-mat/0403409), while its gaps are usually too narrow, and its spin splittings have had only one test against measurement (Sakano et al., arXiv:1205.3005)."}, "notes": ["The bands, and so the gap, were made self-consistent with spin–orbit coupling, with no atom moved.", "The crystal has an inversion, which with time reversal keeps every level twofold, so no band's spins are split.", "Coordinates of k are in the reciprocal axes of the conventional cell.", "The remaining notes are on the crystal's structure and ground state.", "In a chromate or an alkali metal's vanadate, the gap in r²SCAN can be too wide, as four were by 15 to 23% in our tests."], "values": {"r²SCAN_gap_without_the_coupling_eV": 3.76, "r²SCAN_gap_with_the_coupling_eV": 3.76, "valence_top_at": "zone-boundary point k = (0.5, 0, 0)", "conduction_bottom_at": "near k = (0, 0.25, 0)", "valence_spin_splitting_meV": 0, "valence_spin_splitting_coefficient_α_eV_Å": 0, "conduction_spin_splitting_meV": 0, "conduction_spin_splitting_coefficient_α_eV_Å": 0}, "structure": {"cell": {"a": 5.612, "b": 5.009, "c": 13.407, "beta": 101.17}, "sites": [["Na", "4e", 0.1668, 0.1358, 0.3722], ["V", "4e", 0.3279, 0.1269, 0.144], ["O", "4e", 0.1656, 0.6104, 0.5938], ["F", "4e", 0.1073, 0.1869, 0.7007], ["F", "4e", 0.289, 0.1318, 0.5433], ["F", "4e", 0.3795, 0.5434, 0.3814], ["F", "4e", 0.432, -0.0059, 0.2746]], "relaxed_in": "r²SCAN", "starting_structure": "a guess, made by putting other elements into another crystal's structure, and relaxing or resizing it with learned potentials"}, "ground_state": {"method": "r²SCAN", "program": "dft", "energy_above_hull_meV_per_atom": 0, "magnetic_order": "none"}, "notes_on_the_results": {"notes": ["Without the coupling, neither edge is a threefold level that lies clear of the other bands, so no split-off energy is given."]}, "run_times": {"this_property": ["r²SCAN+SOC single point with band energies (28 atoms, 32 k-points, with a search for the band edges over many further k-points): 23 s on 16 vCPUs (Intel Xeon)."]}}